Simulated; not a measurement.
{"formula": "Ba2LaAg5S6", "space_group": "C2/m", "property": "surface energy and band edges", "of": {"face": "(0 1 0)", "termination": "Ba2LaAg5S6, with Ba2LaAg5S6 at 2.13 Å beneath it as cut"}, "method": {"name": "r²SCAN on a slab, with HSE06 for the band edges that are marked so", "program": "dft", "known_error": "In our tests on ten faces, ionisation energies were on average 0.4 eV off in HSE06 and 0.8 in r²SCAN, and up to 1.1 and 1.7 too low (MgO), and seven faces' affinities 0.3 and 0.4 eV off on average, and up to 0.9 and 1.2; the surface energy is untested."}, "notes": ["The cut breaks 7.6 Ba–S (3.19 to 3.29 Å), 5.1 Ag–S (2.60 to 2.62 Å) and 2.5 La–S (2.92 Å) bonds per nm², besides 2.5 Ag–Ag (2.98 Å) and 2.5 Ag–La (3.53 Å) contacts, for the two new faces together.", "The slab is bare and stoichiometric. A learned potential (PET-OMat) chose its cut and starting positions, from which r²SCAN relaxed it, with its middle held. A reconstruction may have been missed.", "The remaining notes are on the crystal's structure and ground state.", "r²SCAN puts Cu's and Ag's filled d levels too high, so such a compound's gap is typically 0.6 to 1.1 eV too narrow, and can close."], "values": {"surface_energy_J_per_m2": 0.68, "ionisation_energy_eV": 4.59, "electron_affinity_eV": 2.89, "ionisation_energy_hse06_eV": 4.99, "electron_affinity_hse06_eV": 2.74, "gap_at_face_eV": 1.7, "tensile_surface_stress_averaged_over_directions_N_per_m": 0.2, "outer_atoms_move_out_from_slab_middle_A": {"Ag": {"least": -0.52, "greatest": 0.1}, "S": {"least": -0.17, "greatest": 0.14}, "Ba": -0.17, "La": -0.24}}, "structure": {"cell": {"a": 14.033, "b": 4.266, "c": 11.261, "beta": 94.75}, "sites": [["Ag", "2a", 0, 0, 0], ["Ag", "4i", 0.0195, 0, 0.2533], ["Ag", "4i", 0.3563, 0, 0.0358], ["Ba", "4i", 0.251, 0, 0.709], ["La", "2d", 0, 0.5, 0.5], ["S", "4i", 0.1322, 0, 0.4477], ["S", "4i", 0.1581, 0, 0.0996], ["S", "4i", 0.414, 0, 0.2574]], "relaxed_in": "r²SCAN", "starting_structure": "a measured one from the Crystallography Open Database", "slab": {"atoms": 112, "thickness_A": 17.1, "surface_cell": {"a": 11.26, "b": 14.03, "gamma": 85.2}}}, "ground_state": {"method": "r²SCAN", "program": "dft", "energy_above_hull_meV_per_atom": 0, "magnetic_order": "none"}, "run_times": {"this_property": ["The learned potential PET-OMat, first guess at the structure, which DFT may not use (14 atoms): 10 s on 4 vCPUs (AMD EPYC).", "The learned potential PET-OMat, screening and relaxations of candidate slabs, 4 runs (at most 128 atoms): from 46 s (1 face) to 9.4 min (16 faces) on 16 vCPUs (AMD EPYC), summing to 13 min.", "r²SCAN relaxation in a fixed cell, 6 runs (4 k-points, cell with vacuum): from 27 s (42 atoms, 5 steps) to 1.7 min (112 atoms, 5 steps) on 16 vCPUs (AMD EPYC), summing to 5.6 min.", "r²SCAN single point, 12 runs: from 12 s (28 atoms, 3×3×3 k-mesh) to 2.5 min (56 atoms, 56 k-points, cell with vacuum) on 16 vCPUs (AMD EPYC), summing to 10 min.", "r²SCAN single point, 4 runs: from 18 s (14 atoms, 48 k-points) to 37 s (42 atoms, 3 k-points, cell with vacuum) on 4 vCPUs (AMD EPYC), summing to 95 s.", "r²SCAN single point with band energies, 3 runs (cell with vacuum): from 2.1 min (70 atoms, 10 k-points, bands at 21 k-points) to 3.6 min (112 atoms, 4 k-points, bands at 14 k-points) on 16 vCPUs (AMD EPYC), summing to 7.8 min.", "r²SCAN single point with band energies, 2 runs (14 atoms, bands at 1 k-point): 10 s (24 k-points) and 12 s (36 k-points) on 4 vCPUs (AMD EPYC).", "HSE06 single point with band energies (14 atoms, 36 k-points, bands at 2 k-points): 31 s on 16 vCPUs (AMD EPYC).", "HSE06 single point, 3 runs (cell with vacuum): from 62 s (42 atoms, 3 k-points) to 2.8 min (70 atoms, 2 k-points) on 16 vCPUs (AMD EPYC), summing to 5.5 min.", "Together these used 11 vCPU-hours.", "These runs were for 4 cuts of its faces together."]}}